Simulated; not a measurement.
{"formula": "LiRuF6", "space_group": "R-3", "property": "band gap and magnetic moments under pressure", "method": {"name": "r²SCAN, from cells of slightly less and more volume with the shape and atoms relaxed, at 0 K", "program": "dft", "known_error": "In our tests of r²SCAN on nine mostly stiff crystals without moments, the gap's dE/d ln V was on average 1.0 eV from the measured one and its dE/dP 7 meV per GPa, though a soft crystal's error per GPa can be many times that, and those tests say nothing of a magnet's slopes."}, "notes": ["The remaining notes are on the crystal's structure and ground state.", "r²SCAN can choose the wrong magnetic order, or give one to a crystal that really has none."], "caution": "Some of these results are doubtful; see the notes after them.", "structure": {"cell": {"a": 5.026, "c": 13.505}, "sites": [["Li", "3a", 0, 0, 0], ["Ru", "3b", 0, 0, 0.5], ["F", "18f", 0.0141, 0.3831, 0.2467]], "relaxed_in": "r²SCAN", "starting_structure": "a calculated one from the Materials Project"}, "values": {"gap_slope_with_pressure_meV_per_GPa": -26.5, "gap_slope_with_log_volume_eV": 0.45, "least_direct_gap_slope_with_log_volume_eV": 0.34, "log_moment_slope_with_log_volume": 0.02, "hydrostatic_bulk_modulus_GPa": 17.0}, "ground_state": {"method": "r²SCAN", "program": "dft", "energy_above_hull_meV_per_atom": 0, "band_gap_eV": 2.0, "magnetic_order": "antiferromagnetic"}, "notes_on_the_results": {"notes": ["With 2% less and more volume (steps of 0.02 in ln V), and the shape and atoms relaxed, in the same magnetic order, the pressure changes by +0.37 and −0.31 GPa, which is a bulk modulus of 17.0 GPa. Each 1% of volume changes a by 0.48% and c by 0.05%.", "The r²SCAN gap changes by −9 meV when squeezed and by +9 meV when stretched, so dE/d ln V is 0.45 eV and dE/dP is −26.5 meV per GPa.", "The least direct gap changes by −7 meV when squeezed and by +7 meV when stretched, so its dE/d ln V is 0.34 eV and its dE/dP is −20.2 meV per GPa.", "The integral of the spin density's size, which is 0.39 μB per atom, changes by −0.04% when squeezed and by +0.03% when stretched, so d ln m/d ln V is 0.02.", "A slope of under 1 eV in the volume is within the method's error, so even its sign is unsure.", "The remaining notes are on the crystal's structure and ground state.", "Without a U, the gap in r²SCAN of a compound with moments on an open d shell can be several times too narrow.", "The ground state leaves out spin–orbit coupling, which is strong on Ru, and can change or remove the moments, and with them the order and any gap."]}, "run_times": {"this_property": ["r²SCAN relaxation in a fixed cell, 11 runs (16 atoms, 200 k-points, spin-polarised): from 18 s (2 steps) to 34 s (4 steps) on 16 vCPUs (AMD EPYC), summing to 4.4 min.", "r²SCAN single point with band energies, 3 runs (16 atoms, 200 k-points, spin-polarised): from 18 s to 23 s (both of those: bands at 96 k-points) on 16 vCPUs (AMD EPYC), summing to 60 s.", "Together these used 86 vCPU-minutes."]}}